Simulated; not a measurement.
{"formula": "Au2GaBi2", "space_group": "C2/m", "property": "relaxed structure and formation energy", "method": {"name": "r²SCAN", "program": "our DFT code", "known_error": "On compounds other than oxides and halides in our tests, it missed measured formation enthalpies by 0.06 eV per atom and volumes by 1.6% on average. Its competing phases and elements may have used any of our builds. Put on one zero, their energies agreed within 0.13 meV per atom in nine of ten, but about one magnetic run in fifty ended in another state."}, "notes": ["The hull is built from a list of measured and predicted phases of these elements, in the same method. Most of those were relaxed by a learned potential and then loosely by DFT, which in a few left the potential's cell as it was.", "In our tests the cohesive energies of 22 transition metals missed by 0.4 eV per atom on average, and a compound carries its elements' errors in proportion.", "Without spin–orbit coupling, which lowers free atoms of Tl, Pb, Bi and Po, the cohesive energy is too high.", "The states at the Fermi level are averaged over about 0.1 eV.", "A label such as Au1 counts that element's sites, in the structure's order.", "The formation energy is relative to fcc Au, α-Ga and rhombohedral Bi.", "Our list of phases has no other structure of this formula, so none was compared."], "caution": "Some of these results are doubtful; see the notes after them.", "values": {"formation_energy_eV_per_atom": -0.01, "energy_above_hull_meV_per_atom": 86, "cohesive_energy_eV_per_atom": 2.86, "band_gap_eV": 0.0, "states_at_fermi_level_per_eV_per_atom": 0.4, "unenhanced_sommerfeld_coefficient_mJ_per_K2_per_mol_of_atoms": 0.94, "density_g_per_cm3": 12.36, "volume_Å3_per_atom": 23.7, "magnetic_order": "none", "formation_energy_with_spin_orbit_eV_per_atom": 0.0, "band_gap_with_spin_orbit_eV": 0.0, "states_at_fermi_level_with_spin_orbit_per_eV_per_atom": 0.4, "dimensions_of_bonding": 3, "is_polar": false, "nearest_neighbours_Å": {"Au–Ga": 2.56, "Au–Bi": 2.97}, "neighbours": {"Au1": "1 Ga at 2.56 Å, 1 Au at 2.92 Å and 6 Bi (2 at 2.97, 2 at 3.01 and 2 at 3.17 Å)", "Au2": "3 Ga (2 at 2.58 and 1 at 2.64 Å), 1 Au at 2.84 Å and 5 Bi (2 at 3.05, 2 at 3.47 and 1 at 3.62 Å) [1 more Au at 3.30 Å]", "Ga": "4 Au (1 at 2.56, 2 at 2.58 and 1 at 2.64 Å), 2 Ga at 2.92 Å and 3 Bi (2 at 3.43 and 1 at 3.50 Å)", "Bi1": "5 Au (2 at 2.97, 2 at 3.17 and 1 at 3.62 Å), 4 Bi (1 at 3.34, 2 at 3.54 and 1 at 3.64 Å) and 2 Ga at 3.43 Å", "Bi2": "6 Au (2 at 3.01, 2 at 3.05 and 2 at 3.47 Å), 3 Bi (1 at 3.34 and 2 at 3.54 Å) and 1 Ga at 3.50 Å"}, "lowest_mixture_of_other_formulas": [{"formula": "Au3Ga2", "space_group": "Pnma", "share_of_atoms": 0.5, "formation_energy_eV_per_atom": -0.187, "structure_is_from": "Alexandria"}, {"formula": "Bi", "share_of_atoms": 0.3}, {"formula": "AuBi", "space_group": "P6_3/mmc", "share_of_atoms": 0.2, "formation_energy_eV_per_atom": -0.012, "structure_is_from": "Alexandria"}], "energy_above_that_mixture_meV_per_atom": 86}, "structure": {"cell": {"a": 13.341, "b": 3.998, "c": 10.791, "beta": 124.57}, "sites": [["Au", "4i", 0.0301, 0, 0.1528], ["Au", "4i", 0.1073, 0, 0.502], ["Ga", "4i", 0.2444, 0, 0.3973], ["Bi", "4i", 0.3355, 0, 0.904], ["Bi", "4i", 0.43, 0, 0.2641]], "relaxed_in": "r²SCAN", "before_relaxation": {"source": "a calculated one from the Alexandria database", "space_group": "C2/m", "cell": {"a": 12.911, "b": 4.025, "c": 11.044, "beta": 122.94}, "sites": [["Au", "4i", 0.0279, 0, 0.1409], ["Au", "4i", 0.1318, 0, 0.5646], ["Ga", "4i", 0.2213, 0, 0.3921], ["Bi", "4i", 0.3193, 0, 0.9191], ["Bi", "4i", 0.4492, 0, 0.2843]]}}, "notes_on_the_results": {"notes": ["DFT reaches this structure both by itself and after a learned potential has taken the relaxation's first steps. No distortion of lower symmetry was looked for, except any that an order of spins or orbitals brings, so the crystal may be unstable against one.", "The values with spin–orbit coupling rest on a further run, with no atom moved. All the others leave it out. In our tests on six compounds, our DFT code and VASP differed by 0.01 eV per atom on average in the coupling's effect on the formation energy. The coupling's change in the states at the Fermi level is only rough, above all near a band's edge, since its tetrahedra aren't corrected for the bands' curvature.", "The crystal's relaxation moved far from the starting structure.", "No lower state came from starting with parallel spins."]}, "run_times": {"relaxation_and_ground_state": ["The learned potential PET-MAD, first guess at the structure, which DFT may not use (10 atoms): 11 s on 4 vCPUs (Intel Xeon).", "Our DFT code, r²SCAN single point, 4 runs (10 atoms): from 10 s to 28 s (both of those: 144 k-points, light settings) on 4 vCPUs, summing to 80 s.", "Our DFT code, r²SCAN single point, 6 runs (10 atoms): from 5 s (144 k-points, spin-polarised, light settings) to 24 s (384 k-points) on 16 vCPUs, summing to 76 s.", "Our DFT code, r²SCAN relaxation, 5 runs (10 atoms): from 7 s (81 k-points, 5 steps) to 56 s (384 k-points, 12 steps) on 16 vCPUs, summing to 2.6 min.", "Our DFT code, r²SCAN single point with band energies (10 atoms, 180 k-points, bands at 239 k-points): 19 s on 16 vCPUs (AMD EPYC).", "Our DFT code, r²SCAN single point with density of states (10 atoms, 108 k-points, 864-point k-mesh for the density of states): 14 s on 16 vCPUs (AMD EPYC).", "Our DFT code, r²SCAN+SOC single point with density of states (10 atoms, 108 k-points, 864-point k-mesh for the density of states): 47 s on 16 vCPUs (AMD EPYC).", "Together these used 89 vCPU-minutes."]}}